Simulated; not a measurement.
{"step": "SiH2Cl* → SiHCl* + H*", "face": "Ni(111)", "about": "Part of a network of reactions for the thermal atomic layer deposition of Ni on itself. The slab was cut from the crystal at rev-vdW-DF2's lattice (a = 3.497 Å), and is 6.1 Å thick, with its lowest 50% of atoms held. It's a magnet in rev-vdW-DF2, with up to 0.7 μB on an atom, and the learned potentials that proposed its structures take no spin. In rev-vdW-DF2's tests of this slab with Cl, CO and an adatom, a finer k-mesh than the energies' moved an energy of adsorption by up to 0.01 eV (0.8%), a wider cell (where the site was the same) by 0.007 eV (0.4%), and more held layers by 0.01 eV (0.6%), where the percentages are of those energies' mean size. r²SCAN+rVV10 makes the clean slab a stronger magnet than rev-vdW-DF2 does (0.81 μB an atom against 0.65), and can stand apart on it: counted from CH₄ and H₂, it puts a C atom 0.48 eV higher, against at most 0.13 on the pure metals without spin.", "method": "Plane-wave PAW DFT in our DFT code. rev-vdW-DF2 made the structures and vibrations, from starts that learned potentials proposed, and r²SCAN+rVV10, optB88-vdW and RPBE are single points on those structures. optB88-vdW is close kin to rev-vdW-DF2, so their agreement shows little, and RPBE has no dispersion, so it binds large fragments too weakly. A star marks what is adsorbed. Each fragment is alone in its cell on a clean face, where a film that grows is crowded and rough. Energies are electronic, with no zero-point energy unless they say so. The slab is Ni64, with its lowest 32 atoms held, in a cell of 0.85 nm² by 22.5 Å, with a dipole correction. Its k-mesh is 2×2 shifted for structures and 3×3 shifted for energies, which are extrapolated from a Gaussian smearing of 0.2 eV. Each energy had a search for lower electronic states. rev-vdW-DF2's also tested for a magnet, and the other methods have spin only where it found one. Wavenumbers are with the slab held still, so by the reduced mass the stretch of a bond to one of its atoms is too low, by up to about half where that atom is much the lighter. Reactants and products are each at their lowest found, and apart, from runs that aren't among those timed here. Atoms count as bonded within 1.22 times the sum of their covalent radii plus 0.1 Å, and hollows of different stacking aren't told apart.", "search": "The learned potential PET-MAD began 18 scans and 40 guesses with the bonds half made, and refined the lowest, which it also tried at 24 other places. Another learned potential climbed from 32 copies of the lowest tops. DFT tried 1 of the lowest paths, and a lower one may exist. Moves between sites and conformers are taken to be faster than the step. One calculator jumped between all these structures, which is the likely cause of any warning on its trajectory's energy.", "known_errors": ["Against 15 barriers of small molecules on Ru, Rh, Ir and NiAl, derived from measurements (three are those of functionals that match molecular beams, one of them RPBE), the mean absolute error was 0.41 eV (46% of the mean size) in rev-vdW-DF2, 0.50 (55%) in r²SCAN+rVV10, 0.35 (39%) in optB88-vdW and 0.16 (18%) in RPBE. On average rev-vdW-DF2 put the 7 from the gas 0.56 eV (77%) too low, the 5 splittings on the surface 0.29 eV (31%) too low and the 3 recombinations 0.28 eV (22%) too high. In rev-vdW-DF2, 29 differences between them of over 0.2 eV (0.87 on average) were 58% off, and 86% had the right sign. So rev-vdW-DF2 missed our pass mark (0.2 eV and 25%, with differences under 50% off and 85% right in sign). RPBE met it. Trends between faces are barely tested. No measured case had a halogen, a precursor or a large ligand, or was on Mo or a silicide.", "A random 162 steps were searched again on PET-MAD alone, about three times as hard and from another seed. In rev-vdW-DF2 its top was over 0.1 eV lower (about 14% of a typical barrier) in 24, and that much higher in 11. Only 10 of the lower ones were converged saddles that lead to the products, and those were at most 0.5 eV lower.", "As a test of the program alone, VASP made r²SCAN+rVV10 single points on the same structures for 1099 steps of smaller fragments without spin. Its barriers differed from our DFT code's by a mean 0.004 eV (0.6% of their mean size), and by at most 0.03."], "outcome": "The top is a saddle that was converged on DFT's forces, with a negative curvature along its mode. DFT relaxations from its two sides gave the structures before and after it. Those could stop at 0.05 eV/Å, so either may be a shelf and no true minimum.", "top_above_the_reactants_eV": {"rev-vdW-DF2": 0.16, "r²SCAN+rVV10": 0.15, "optB88-vdW": 0.11, "RPBE": 0.26, "range": "0.15 eV, 88% of their mean size (0.05 eV without RPBE)"}, "reaction_energy_eV": {"rev-vdW-DF2": -0.12, "r²SCAN+rVV10": -0.04, "optB88-vdW": -0.18, "RPBE": 0.0, "range": "0.18 eV, of values near zero (0.14 eV without RPBE)", "signs": "too near zero to tell"}, "rates": {"about": "By transition-state theory, at kT/h over the highest in free energy of the top and the two sides, with no tunnelling, diffusion or count of equivalent paths. Where two fragments meet, a constant is per site, and is to be multiplied by both coverages. The adsorbate's atoms vibrate harmonically on a rigid slab, with imaginary modes and those under 50 cm⁻¹ raised to that, which understates the entropy of what is loosely bound.", "°C": [200, 300, 400], "forward": {"rev-vdW-DF2_zero_point_change_to_the_top_eV": -0.01, "rev-vdW-DF2_prefactor_over_the_top_at_300_°C_per_s": "9.6e+12", "log10_rate_constant_per_s": {"rev-vdW-DF2": [11.3, 11.6, 11.9], "r²SCAN+rVV10": [11.4, 11.7, 12.0], "optB88-vdW": [11.9, 12.1, 12.3], "RPBE": [10.3, 10.8, 11.1], "range": [1.6, 1.3, 1.2], "range_without_RPBE": [0.6, 0.5, 0.4]}}, "backward": {"rev-vdW-DF2_zero_point_change_to_the_top_eV": -0.04, "rev-vdW-DF2_prefactor_over_the_top_at_300_°C_per_s": "1.0e+13", "log10_rate_constant_per_s": {"rev-vdW-DF2": [10.3, 10.8, 11.2], "r²SCAN+rVV10": [11.4, 11.7, 11.9], "optB88-vdW": [10.2, 10.8, 11.2], "RPBE": [10.6, 11.1, 11.4], "range": [1.2, 0.9, 0.7], "range_without_RPBE": [1.2, 0.9, 0.7]}}}, "in_rev-vdW-DF2": {"apart": {"SiH2Cl*": "Si to 3 Ni; H to 1 Ni (×2)", "H*": "H to 3 Ni", "SiHCl*": "Si to 4 Ni; Cl to 1 Ni"}, "along_the_path": {"before": {"eV_against_the_top_on_the_structures_mesh": -0.01, "parting_Si1–H2_Å": 1.78, "bonded": "Si to 3 Ni; H to 1 Ni; Cl to 1 Ni"}, "top": {"eV_against_the_top_on_the_structures_mesh": 0.0, "parting_Si1–H2_Å": 1.95, "bonded": "Si to 3 Ni; H to 1 Ni; Cl to 1 Ni"}, "after": {"eV_against_the_top_on_the_structures_mesh": -0.27, "parting_Si1–H2_Å": 2.87, "bonded": "Si to 3 Ni; H to 3 Ni; Cl to 1 Ni"}}, "at_the_top": {"bonds_to_the_slab_Å": {"Si1–Ni(s)": [2.18, 2.18, 2.65], "H2–Ni(s)": [1.52], "Cl4–Ni(s)": [2.45]}, "own_bonds_Å": {"Si1–H3": 1.49, "Si1–Cl4": 2.19}, "bader_charge_e": 0.2, "bader_charges_e": {"Si1": 1.69, "H2": -0.22, "H3": -0.61, "Cl4": -0.67}, "work_function_eV": {"clean": 5.33, "with_it": 5.09}, "d_band_centre_of_the_bonded_atoms_when_clean_eV": -1.46, "moment_of_the_cell_μB": {"clean": 41.45, "with_it": 40.44}, "largest_move_of_a_slab_atom_Å": 0.12, "wavenumbers_cm-1": "411i 48 71 105 231 309 326 393 555 714 1730 2132", "structure_Å": "Si1 0.00 0.00 1.78; H2 0.82 1.74 1.45; H3 -0.67 0.36 3.07; Cl4 1.79 -0.98 2.56; Ni(s) -0.75 -1.05 0.02; Ni(s) 1.79 -1.03 0.11; Ni(s) 0.55 1.21 0.05"}}, "run_times": ["a search for a fragment's poses with the learned potential PET-MAD (68 atoms): 280 s on 16 vCPUs (Intel Xeon).", "a search for a step's saddles with the learned potential PET-MAD (68 atoms): 1,131 s on 16 vCPUs (AMD EPYC).", "rev-vdW-DF2 search for a saddle and its ends in our DFT code, with the learned potential PET-MAD choosing the steps (68 atoms): 421 s on 16 vCPUs (AMD EPYC).", "rev-vdW-DF2 relaxation of a slab in our DFT code (64 atoms): 78 s on 16 vCPUs (AMD EPYC).", "rev-vdW-DF2 single point on a slab in our DFT code, with a search for lower electronic states, 3 runs (64 to 68 atoms): 144 to 168 s each on 16 vCPUs (AMD EPYC, Intel Xeon).", "r²SCAN+rVV10 single point on a slab in our DFT code, with a search for lower electronic states, 2 runs (64 to 68 atoms): 354 to 550 s each on 16 vCPUs (AMD EPYC, Intel Xeon).", "optB88-vdW single point on a slab in our DFT code, with a search for lower electronic states, 2 runs (64 to 68 atoms): 158 to 181 s each on 16 vCPUs (AMD EPYC).", "RPBE single point on a slab in our DFT code, with a search for lower electronic states, 2 runs (64 to 68 atoms): 138 to 316 s each on 16 vCPUs (AMD EPYC, Intel Xeon).", "searches for saddles and their ends with a learned potential, and not DFT (68 atoms): 17 s on one shared H100.", "rev-vdW-DF2 force constants of an adsorbate by finite differences in our DFT code (68 atoms): 835 s on 16 vCPUs (AMD EPYC)."]}